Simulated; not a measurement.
{"formula": "MnPt5Se", "space_group": "P4/mmm", "property": "magnetocrystalline anisotropy and orbital moments", "method": {"name": "r²SCAN with spin–orbit coupling, in the projected form, by second variation, summed by tetrahedra", "program": "dft", "known_error": "On 20 ferromagnetic metals in our tests, given their measured structures and orders, it had the measured easy direction for 16 and the anisotropy constant within a factor of two for 10, but another order can reverse its sign. r²SCAN has no unique form for spins that can tilt. On 60 random magnets with small cells, in the DFT code but with smearing, older PAW data and coarser k-meshes, the spin–orbit part in its multicollinear form, which we trust less, differed from the projected form's by a median of 21%, and had the other sign for 6. In the projected form, second variation came within 10% of self-consistent runs for 56 of the 58 of those that had both."}, "notes": ["With so heavy an element, second variation can be a third off a self-consistent result.", "The anisotropy is for 0 K, and includes the dipolar energy. We haven't tested the orbital moments against measurements.", "An element's sites are numbered as they come in the structure.", "The remaining notes are on the crystal's structure and ground state.", "r²SCAN can give a metal moments that are too large, or that the real one lacks, and can choose the wrong order."], "structure": {"cell": {"a": 3.928, "c": 7.37}, "sites": [["Mn", "1a", 0, 0, 0], ["Pt", "1c", 0.5, 0.5, 0], ["Pt", "4i", 0, 0.5, 0.2648], ["Se", "1d", 0.5, 0.5, 0.5]], "relaxed_in": "r²SCAN", "starting_structure": "a calculated one from the Open Quantum Materials Database"}, "values": {"anisotropy_constant_MJ_per_m3": -0.58, "anisotropy_energy_meV_per_magnetic_atom": -0.41, "easy_plane_at_right_angles_to": "c", "direction_is_clear_of_the_k_point_error": true, "orbital_moments_μB": {"spins along c": {"Mn": 0.021, "Pt1": 0.005, "Pt2": 0.011}, "spins along [110]": {"Mn": 0.024, "Pt1": 0.013, "Pt2": 0.015}}}, "ground_state": {"method": "r²SCAN", "program": "dft", "energy_above_hull_meV_per_atom": 144, "magnetic_order": "antiferromagnetic"}, "notes_on_the_results": {"notes": ["In the calculated order, spins are parallel out to 5.55 Å, and opposed in all of the Mn–Mn pairs at 7.37 Å and in none at 7.86 Å. The real crystal's pattern can be another.", "Spin–orbit coupling is added to the collinear state by second variation. In r²SCAN the spin moments within atomic spheres are Mn ±4.20, Pt1 ±0.13, Pt2 ±0.11 μB.", "The spins lie in the plane at right angles to c. Along c they cost 0.41 meV per magnetic atom more, so K = −0.58 MJ/m³, to within about 0.04 from the k-points and how they are summed.", "In meV per magnetic atom, the energy along [110] less that along c is made of −0.308 from spin–orbit coupling in second variation with smearing, +0.024 from removing the smearing and −0.125 from the dipolar fields between the atoms (without a sample's shape). Half the change in each element's spin–orbit energy is Mn +0.086, Pt −0.215, Se +0.003. That splits what two elements cause together equally between them, and would add up to the first part if second order were exact. Here the shares add up to −0.127, which is far from it, so they are at best a rough guide to which element causes the anisotropy.", "Orbital moments are means over a site's atoms, projected on orthogonalised (Löwdin) atomic orbitals, in second variation, and positive where parallel to the atom's spin.", "The dipolar part is summed over the spin density of the run without spin–orbit coupling. It leaves out each atom's field on itself, taking an atom to be all the points that lie nearest to it. With touching spheres as the atoms, it would be −0.126 meV per magnetic atom, in place of −0.125.", "In its projected form, r²SCAN sees the spin density only along the direction that is being tested, so a tilt of the spins away from that direction has no exchange field.", "By the DFT code's own check, second variation's spin–orbit part may be off even in sign, through terms of higher order in the coupling or too coarse a k-mesh.", "The finest k-mesh has 5,400 points. The directions' energies are summed on it by tetrahedra, which have no smearing but converge more slowly with the k-mesh. The density, the spin and orbital moments and the elements' shares have a Gaussian smearing of 0.1 eV. The PAW data and the cutoff, of 627 eV, are the defaults of the DFT code."]}, "run_times": {"this_property": ["r²SCAN single point (14 atoms, 200 k-points, spin-polarised): 26 s on 8 vCPUs (Intel Xeon).", "NumPy and SciPy, dipolar sum over the spin density: 6 s on 8 vCPUs (Intel Xeon).", "r²SCAN single point with force-theorem magnetic anisotropy, continued from the converged state, 2 runs (14 atoms, 200 k-points, spin-polarised): 4.7 min (1,600-point k-mesh for the non-self-consistent bands) and 10 min (5,400-point k-mesh for the non-self-consistent bands) on 8 vCPUs (Intel Xeon).", "Together these used 2.1 vCPU-hours."]}}